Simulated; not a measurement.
{"material": "amorphous Ge₂₅Sn₇Se₄₁S₂₇", "family": "selector and phase-change alloys", "design": {"base": "Se", "second": "Sn", "second_percent": 7, "third": "Ge", "third_percent": 25, "fourth": "S", "fourth_percent": 27}, "nominal_atomic_percent": {"Ge": 25.0, "S": 27.0, "Se": 41.0, "Sn": 7.0}, "method": "One cell of this glass, which learned potentials quenched from the melt and DFT then relaxed. One cell's values scatter about the glass's. The melts were cooled under a load, which was chosen to bring six trial glasses near their measured densities. So fast a quench leaves more disorder than a real glass has, and the composition may really crystallise or unmix. VASP then calculated the cells in r²SCAN+rVV10 at one k-point, without spin. A cell counts as relaxed if no force is over 0.15 eV/Å. A learned potential proposes how the ions follow a strain or a field, and directions in which it slides are pinned. That can leave one cell's modulus a fifth too high. The moduli are Voigt's averages, an upper bound. Neighbours are counted within 0.4 Å of the sum of their covalent radii but not across four-membered rings, and their means are over the atoms. The mean bond length averages each kind of bond's median. The formation energy is from the elements' crystals and molecules, whose runs had their own cutoff and k-meshes, with no correction. The electrons' responses are plain r²SCAN's. The spectrum is of independent electrons on a finer mesh, with the empty bands raised by HSE06's shift. Tauc's line is fitted where α is 100,000 to 400,000 per cm. The index is at 1550 nm, from that spectrum alone. The index leaves out the defects' absorption, below the Tauc gap or under 0.25 eV in r²SCAN. A nearly gapless cell's index can be a fifth from the others'.", "check_against_measurements": {"summary": "Against measurements on chalcogenide films and glasses, this method's mean error, and its root-mean-square error in a change, were: density 3% low and 4% (32 cases, and 1 with no value); Young's modulus 14% low and 20% (32 cases); index 7% high and 11% (18 cases); dielectric constant κ 4% high and 24% (8 cases, and 2 with no value); Tauc gap 22% low and 29% (27 cases). Over amorphous materials of all sorts, they were 1% high and 2% for 50 bond lengths, and 1% high and 13% for 53 coordination numbers. Between like materials the Tauc gap did no better than predicting no change. There were too few cases to judge dielectric constant κ. No formation energy or thermal conductivity was compared.", "properties": {"density": {"bar": "met", "least_change_taken_as_resolved": "10%"}, "Young's modulus": {"bar": "missed, with an error in a change of 20%, against a bar of 13% and 44% for predicting no change", "least_change_taken_as_resolved": "22%"}, "refractive index": {"bar": "missed, with an error in a change of 11%, against a bar of 3.5% and 22% for predicting no change", "least_change_taken_as_resolved": "13%"}, "mean bond length": {"bar": "missed, with an error in a change of 2.7% among films, against a bar of 2% and 22% for predicting no change", "least_change_taken_as_resolved": "4%"}, "mean coordination number": {"bar": "missed, with an error in a change of 13% (15% among films), against a bar of 10% and 69% for predicting no change", "least_change_taken_as_resolved": "17%"}}, "failed": {"Tauc gap, between like materials": "an error in a change of 29%, against a bar of 9% and 24% for predicting no change"}}, "atoms_in_the_cell": {"Ge": 25, "S": 27, "Se": 41, "Sn": 7}, "density_g_per_cm3": 3.964, "youngs_modulus_gpa": 20.072, "mean_coordination": 2.7, "mean_bond_length_angstrom": 2.387, "formation_energy_ev_per_atom": -0.239, "static_dielectric_constant": 9.329, "refractive_index": 2.49, "tauc_gap_ev": 1.595, "bulk_modulus_gpa": 14.427, "shear_modulus_gpa": 7.914, "electronic_dielectric_constant": 6.124, "hse06_gap_between_levels_at_gamma_ev": 1.272, "failures": [], "structure_from_the_learned_potential": {"cubic_cell_side_angstrom": 14.085, "positions_angstrom": {"Ge": [[0.727, 13.633, 9.929], [9.14, 8.339, 7.233], [10.277, 1.428, 12.648], [13.921, 12.511, 3.616], [8.678, 13.477, 0.762], [8.15, 5.394, 8.718], [13.316, 4.349, 3.069], [11.612, 9.492, 12.655], [3.257, 8.118, 13.118], [0.208, 5.952, 6.041], [7.409, 11.544, 7.364], [5.526, 7.644, 1.568], [5.172, 3.2, 3.581], [5.881, 12.533, 9.788], [7.669, 3.473, 6.428], [5.14, 0.031, 1.774], [12.507, 8.896, 6.725], [0.237, 9.243, 4.442], [12.435, 2.69, 11.024], [3.435, 12.45, 3.624], [3.677, 1.278, 9.785], [1.071, 10.958, 12.281], [2.346, 3.472, 4.718], [9.205, 0.233, 6.357], [11.082, 13.469, 3.399]], "S": [[8.583, 12.286, 5.64], [5.49, 13.43, 3.867], [12.095, 12.15, 4.916], [8.608, 2.432, 13.758], [5.226, 7.523, 12.273], [4.4, 2.756, 8.311], [12.195, 8.221, 10.951], [10.514, 0.004, 8.091], [8.067, 12.04, 9.427], [9.06, 7.332, 9.236], [5.847, 9.705, 0.969], [10.525, 5.946, 2.43], [4.22, 3.594, 12.095], [8.951, 1.492, 1.466], [12.563, 4.99, 5.046], [7.199, 9.378, 6.835], [9.523, 6.814, 5.708], [3.102, 13.233, 1.527], [7.289, 4.65, 10.62], [13.373, 12.282, 9.041], [12.111, 8.172, 0.318], [9.524, 12.212, 2.39], [2.539, 13.857, 8.593], [10.277, 2.261, 10.606], [10.733, 9.868, 7.655], [12.889, 13.888, 2.152], [3.966, 1.932, 4.988]], "Se": [[1.595, 13.291, 12.084], [6.456, 12.925, 0.207], [13.981, 1.755, 9.442], [10.297, 1.316, 4.517], [13.145, 4.829, 10.487], [9.245, 8.883, 2.551], [0.524, 10.564, 2.486], [4.808, 7.971, 8.364], [1.653, 4.251, 6.848], [12.537, 1.88, 13.243], [13.231, 6.956, 7.902], [12.097, 8.497, 4.446], [9.809, 13.197, 12.789], [7.211, 6.072, 0.976], [1.646, 7.329, 4.698], [7.538, 3.729, 4.018], [9.256, 9.71, 12.838], [1.455, 9.541, 10.415], [5.844, 7.601, 4.007], [0.276, 6.127, 1.836], [3.8, 10.273, 4.263], [3.376, 6.441, 9.308], [9.88, 5.613, 12.772], [9.668, 3.926, 7.617], [11.225, 3.899, 1.967], [5.175, 12.283, 7.515], [1.324, 7.625, 11.787], [3.377, 6.79, 1.005], [6.348, 5.341, 7.152], [4.87, 11.09, 11.298], [0.203, 5.168, 13.792], [2.758, 10.334, 13.867], [5.222, 2.366, 1.365], [7.086, 1.232, 6.869], [0.292, 10.38, 6.544], [0.7, 2.486, 3.302], [2.395, 2.613, 11.327], [5.635, 0.528, 10.898], [12.876, 11.471, 12.872], [3.782, 5.096, 3.728], [1.619, 13.42, 4.904]], "Sn": [[6.438, 10.333, 3.414], [12.294, 6.306, 12.502], [9.566, 7.583, 0.339], [8.268, 6.696, 3.49], [12.85, 14.066, 7.186], [6.168, 8.984, 10.501], [4.969, 4.495, 9.924]]}}, "structure_relaxed_by_dft": {"cubic_cell_side_angstrom": 14.141, "positions_angstrom": {"Ge": [[0.662, 13.645, 9.982], [9.049, 8.545, 7.243], [10.281, 1.438, 12.691], [14.023, 12.547, 3.659], [8.752, 13.516, 0.774], [7.889, 5.535, 8.804], [13.417, 4.392, 3.08], [11.717, 9.446, 12.753], [3.322, 8.201, 13.106], [0.193, 5.975, 6.065], [7.44, 11.782, 7.284], [5.589, 7.654, 1.541], [5.225, 3.242, 3.627], [6.034, 12.607, 9.79], [7.722, 3.564, 6.481], [5.195, 0.022, 1.863], [12.521, 8.896, 6.795], [0.212, 9.272, 4.499], [12.465, 2.669, 11.063], [3.458, 12.483, 3.663], [3.619, 1.215, 9.864], [1.131, 10.977, 12.325], [2.366, 3.512, 4.713], [9.338, 0.327, 6.295], [11.201, 13.545, 3.376]], "S": [[8.648, 12.442, 5.564], [5.491, 13.492, 3.967], [12.164, 12.218, 4.932], [8.652, 2.455, 13.858], [5.276, 7.431, 12.178], [4.449, 2.697, 8.429], [12.273, 8.153, 11.043], [10.645, 0.209, 8.028], [8.22, 12.326, 9.286], [8.496, 7.655, 9.377], [5.964, 9.692, 0.892], [10.56, 5.931, 2.479], [4.067, 3.611, 12.206], [9.047, 1.474, 1.473], [12.607, 5.002, 5.06], [7.128, 9.6, 6.805], [9.533, 6.986, 5.821], [3.145, 13.313, 1.566], [7.08, 4.818, 10.723], [13.359, 12.31, 9.078], [12.152, 8.095, 0.374], [9.696, 12.234, 2.352], [2.488, 13.88, 8.626], [10.285, 2.295, 10.652], [10.757, 9.864, 7.831], [13.041, 13.939, 2.164], [3.998, 1.974, 5.017]], "Se": [[1.588, 13.322, 12.119], [6.504, 12.937, 0.312], [13.999, 1.717, 9.469], [10.428, 1.378, 4.448], [13.223, 4.795, 10.556], [9.254, 8.852, 2.573], [0.532, 10.576, 2.527], [4.644, 7.871, 8.159], [1.691, 4.298, 6.849], [12.558, 1.832, 13.282], [13.287, 6.96, 7.962], [12.117, 8.526, 4.504], [9.805, 13.258, 12.812], [7.256, 6.038, 0.997], [1.639, 7.364, 4.739], [7.647, 3.802, 4.061], [9.364, 9.724, 12.916], [1.485, 9.548, 10.463], [5.845, 7.66, 3.986], [0.409, 6.116, 1.857], [3.86, 10.294, 4.231], [3.224, 6.488, 9.361], [9.92, 5.583, 12.84], [9.59, 4.18, 7.834], [11.352, 3.97, 1.896], [5.169, 12.43, 7.574], [1.289, 7.705, 11.956], [3.479, 6.789, 0.874], [6.236, 5.329, 7.107], [5.603, 10.894, 11.345], [0.269, 5.152, 13.866], [2.951, 10.441, 13.824], [5.389, 2.35, 1.432], [7.211, 1.303, 6.834], [0.244, 10.408, 6.612], [0.709, 2.494, 3.338], [2.291, 2.571, 11.354], [5.476, 0.337, 11.113], [12.998, 11.42, 12.974], [3.818, 5.129, 3.704], [1.65, 13.431, 4.978]], "Sn": [[6.525, 10.365, 3.35], [12.358, 6.235, 12.611], [9.607, 7.575, 0.344], [8.26, 6.651, 3.521], [13.001, 14.112, 7.158], [6.005, 8.672, 10.207], [4.756, 4.491, 10.045]]}}, "run_times": ["melt and quench on a learned NEP in LAMMPS, and an anneal on PET-MAD-S 1.6, 6 runs (100 atoms): 1,087 to 1,143 s each on 4 vCPUs (AMD EPYC).", "r²SCAN+rVV10 relaxation in VASP, 6 runs (100 atoms): 577 to 3,371 s each on 16 vCPUs (AMD EPYC, Intel Xeon).", "r²SCAN response to a field in VASP, 4 runs (100 atoms): 1,948 to 3,515 s each on 16 vCPUs (AMD EPYC, Intel Xeon).", "r²SCAN+rVV10 force constants in VASP, 4 runs (100 atoms): 561 to 1,007 s each on 16 vCPUs (AMD EPYC, Intel Xeon).", "r²SCAN+rVV10 elastic constants in VASP, 6 runs (100 atoms): 947 to 1,828 s each on 16 vCPUs (AMD EPYC, Intel Xeon).", "HSE06 levels in VASP, 4 runs (100 atoms): 190 to 276 s each on 16 vCPUs (AMD EPYC, Intel Xeon).", "r²SCAN optical spectrum in VASP, 4 runs (100 atoms): 536 to 872 s each on 16 vCPUs (AMD EPYC, Intel Xeon)."]}